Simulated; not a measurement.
{"formula": "CdIrF6", "space_group": "R-3", "property": "Bader charges", "method": {"name": "r²SCAN, with Bader's analysis of the density", "program": "our DFT code", "known_error": "In our tests on over 100 crystals, our DFT code's and VASP's mean charges of an element differed by 0.01 e in the median, and by about 0.3 e at most, in perchlorates, where our DFT code's match a calculation with all the electrons."}, "notes": ["A Bader charge is not an oxidation state: in a salt it's usually smaller, and in an alloy it also counts how the atoms share the space.", "Our own script averages the atoms' charges, and gives any maximum of the density on a bond between two like atoms of a non-metal or metalloid to those atoms.", "The values leave out spin–orbit coupling.", "The remaining notes are on the crystal's structure and ground state.", "The magnetic orders were compared without spin–orbit coupling, which is strong on Ir, and can change which is lowest.", "r²SCAN can choose the wrong magnetic order, or give one to a crystal that really has none."], "caution": "The crystal's structure or ground state is in some doubt; see the notes after the results.", "structure": {"cell": {"a": 5.143, "c": 14.626}, "sites": [["Cd", "3a", 0, 0, 0], ["Ir", "3b", 0, 0, 0.5], ["F", "18f", -0.0081, 0.3008, 0.5784]], "relaxed_in": "r²SCAN", "starting_structure": "a calculated one, made by putting other elements into a structure from the Materials Project or the Crystallography Open Database and relaxing it with the learned potential PET-OMat"}, "values": {"mean_charges_e": {"Cd": 1.57, "Ir": 2.2, "F": -0.63}, "mean_basin_volumes_Å3": {"Cd": 14.4, "Ir": 12.1, "F": 14.2}}, "ground_state": {"method": "r²SCAN", "program": "our DFT code", "energy_above_hull_meV_per_atom": 0, "magnetic_order": "ferromagnetic", "kind_of_order_is_decided_in_this_method": false}, "notes_on_the_results": {"notes": ["The remaining notes are on the crystal's structure and ground state.", "The magnetic order is undecided, since the lowest states are too close to rank with confidence.", "The gap depends on the order: in r²SCAN and on the same k-points, another state, with opposed spins and no net moment, has a gap that is 0.09 eV wider.", "Without a U, the gap in r²SCAN of a compound with moments on an open d shell can be several times too narrow.", "Spin–orbit coupling takes the ground state's largest spin moment from 0.52 to 0.31 μB."]}, "run_times": {"this_property": ["Our DFT code, r²SCAN single point with Bader charges (8 atoms, 392 k-points, spin-polarised): 46 s on 4 vCPUs (Intel Xeon)."]}}